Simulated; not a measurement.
{"formula": "Cs3Pu(PO4)2", "space_group": "C2/m", "property": "effective masses", "method": {"name": "r²SCAN without spin–orbit coupling or phonons, as the bare bands' conductivity masses, averaged over each edge's carriers at 300 K", "program": "The DFT code and BoltzTraP2 26.3.1"}, "notes": ["A carrier's mass is the harmonic mean over directions.", "The distance to the next band is the least at one k-point, among the states within 0.1 eV of the edge.", "A density-of-states mass is that of one band with both spins which would hold as many carriers.", "The moments are held in their order, which a real crystal may have lost at 300 K. Another order, even of nearly the same energy, can halve or double a heavy mass.", "Values are capped at 50 mₑ. A heavier mass is only rough, and the interpolation's noise can make it far too light.", "In reality an actinide's 5f bands are much changed by spin–orbit coupling and by correlation, which are left out, so the figures for any edge that is made of them are only a rough guide.", "Coordinates of k are in the reciprocal axes of the conventional cell.", "The remaining notes are on the crystal's structure and ground state.", "A partly filled 5f shell has several states in r²SCAN, and a calculation can end in one that is up to 0.1 eV per atom above the lowest, with another gap and another ranking of the magnetic orders. An order of the 5f electrons can distort a crystal far more here than it really does: in our tests it strained a cubic one by 3.5%.", "r²SCAN puts the filled 5f levels of plutonium too high and the empty ones too low, so the real gap may be much wider than r²SCAN's, as it was by 1.5 to 2 eV in our tests of three dioxides.", "With spin–orbit coupling a gap in r²SCAN is usually too narrow, so it needn't be nearer the real one than the gap without.", "r²SCAN can choose the wrong magnetic order, or give one to a crystal that really has none."], "caution": "Some of these results are doubtful; see the notes after them.", "values": {"electron_mass_mₑ": 21, "electron_masses_by_direction_mₑ": {"along b": 7.6, "along c": "over 50", "along a": "over 50"}, "electron_density_of_states_mass_mₑ": 12, "effective_density_of_conduction_states_at_300_K_per_cm3": 1e+21, "conduction_bottom_at": "near k = (0, 0.51, 0.5)", "distance_to_the_next_conduction_band_of_its_spin_eV": 0.01, "distance_to_the_conduction_bottom_of_the_other_spin_eV": 1.62, "hole_mass_mₑ": "over 50", "hole_masses_by_direction_mₑ": {"along b": "over 50", "at 5° from a": "over 50", "at 5° from the normal to the ab plane": "over 50"}, "hole_density_of_states_mass_mₑ": 21, "effective_density_of_valence_states_at_300_K_per_cm3": 2.5e+21, "valence_top_at": "zone-boundary point k = (0.5, 0.5, 0)", "distance_to_the_next_valence_band_of_its_spin_eV": 0.13, "distance_to_the_valence_top_of_the_other_spin_eV": 2.71}, "structure": {"cell": {"a": 10.277, "b": 5.879, "c": 8.554, "beta": 90.35}, "sites": [["Cs", "2a", 0, 0, 0], ["Cs", "4i", 0.3271, 0, 0.2353], ["Pu", "2c", 0, 0, 0.5], ["P", "4i", 0.3378, 0, 0.7159], ["O", "4i", 0.2002, 0, 0.6396], ["O", "4i", 0.3265, 0, 0.8932], ["O", "8j", 0.0868, 0.2847, 0.3382]], "relaxed_in": "r²SCAN", "starting_structure": "a calculated one from the Alexandria database"}, "ground_state": {"method": "r²SCAN", "program": "dft", "energy_above_hull_meV_per_atom": 0, "magnetic_order": "ferromagnetic", "kind_of_order_is_decided_in_this_method": false}, "notes_on_the_results": {"notes": ["The conduction band comes within 0.02 eV of its bottom at the zone-boundary point k = (0.5, 0.5, −0.5) too.", "Electrons, whose edge lies at a point near k = (0, 0.51, 0.5): 7.57 mₑ along b, 140 along c and over 350 along a, with a harmonic mean of 21.1. Their band comes within 0.02 eV of that edge at the zone-boundary point k = (0.5, 0.5, −0.5), where the gap counts as direct. Their density-of-states mass, that of one band with both spins which would hold as many carriers as all their valleys do, is 11.8 mₑ. At the edge's own wavevector, the next band of its spin lies 0.17 eV higher. Among the states within 0.1 eV of the edge, that vertical distance falls to about 0.01 eV. The other spin's edge lies about 1.62 eV higher.", "The valence band comes within 0.02 eV of its top at the zone-boundary point k = (0.5, 0.5, −0.5) too.", "Holes, whose edge lies at the zone-boundary point k = (0.5, 0.5, 0): 170 mₑ along b, 290 at 5° from a and 340 at 5° from the normal to the ab plane, with a harmonic mean of 240. Their band comes within 0.02 eV of that edge at the zone-boundary point k = (0.5, 0.5, −0.5), where the gap counts as direct. Their density-of-states mass, that of one band with both spins which would hold as many carriers as all their valleys do, is 21.4 mₑ. At the edge's own wavevector, the next band of its spin lies 0.13 eV lower. Among the states within 0.1 eV of the edge, that vertical distance is no smaller. The other spin's edge lies about 2.71 eV lower.", "The gap of these bands, 1.20 eV, is well under HSE06's, 3.79, so their edges may be other states than the real ones, or have other shapes.", "The remaining notes are on the crystal's structure and ground state.", "The crystal's relaxation began in space group P-3m1 with 14 atoms in the primitive cell, and didn't keep that symmetry.", "The ground state's moments on plutonium are the spins alone, without the orbital moments that spin–orbit coupling brings. The real moments on plutonium, and their order, may be quite different, or they may vanish.", "The magnetic order is undecided, since the lowest states are too close to rank with confidence."], "on_the_method": {"known_error": "We have no test on magnets or on bands as narrow as its electrons' and holes', whose masses depend strongly on the functional, and whose real carriers often hop as small polarons."}}, "run_times": {"this_property": ["r²SCAN single point with band energies, 5 runs (14 atoms, 180 k-points, spin-polarised): from 25 s (bands at 40 k-points) to 1.9 min (bands at 320 k-points) on 16 vCPUs, summing to 6.3 min.", "BoltzTraP2, band interpolation and Boltzmann transport (14 atoms, 5 bands, 60 irreducible k-points): 4 s on 4 vCPUs (AMD EPYC).", "Together these used 1.7 vCPU-hours."]}}